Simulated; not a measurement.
{"formula": "YCr2SiC", "space_group": "Cmcm", "property": "magnetocrystalline anisotropy and orbital moments", "method": {"name": "r²SCAN with spin–orbit coupling, in the projected form, by second variation, summed by tetrahedra, without the spins' canting", "program": "dft", "known_error": "On 20 ferromagnetic metals in our tests, given their measured structures and orders, it had the measured easy direction for 16 and the anisotropy constant within a factor of two for 10, but another order can reverse its sign. r²SCAN has no unique form for spins that can tilt. On 60 random magnets with small cells, in the DFT code but with smearing, older PAW data and coarser k-meshes, the spin–orbit part in its multicollinear form, which we trust less, differed from the projected form's by a median of 21%, and had the other sign for 6."}, "notes": ["The anisotropy is for 0 K, and includes the dipolar energy. We haven't tested the orbital moments against measurements.", "The remaining notes are on the crystal's structure and ground state.", "r²SCAN puts the magnetic metals Cr, Fe and Co too low in energy beside many of their compounds, so one that has been made can seem unstable, most of all where that element is among its competing phases.", "r²SCAN can give a metal moments that are too large, or that the real one lacks, and can choose the wrong order."], "structure": {"cell": {"a": 3.842, "b": 10.769, "c": 7.176}, "sites": [["Y", "4c", 0, 0.4602, 0.25], ["Cr", "8f", 0, 0.1687, 0.0642], ["Si", "4c", 0, 0.7369, 0.25], ["C", "4a", 0, 0, 0]], "relaxed_in": "r²SCAN", "starting_structure": "a calculated one, made by putting other elements into a structure from the Materials Project or the Crystallography Open Database and relaxing it with the learned potential PET-OMat"}, "values": {"anisotropy_constant_MJ_per_m3": 0.35, "anisotropy_energy_meV_per_magnetic_atom": 0.081, "easy_axis": "a", "hard_axis": "b", "direction_is_clear_of_the_k_point_error": true, "orbital_moments_μB": {"spins along a": {"Cr": -0.011}, "spins along c": {"Cr": -0.011}}}, "ground_state": {"method": "r²SCAN", "program": "dft", "energy_above_hull_meV_per_atom": 1, "magnetic_order": "antiferromagnetic"}, "notes_on_the_results": {"notes": ["In the calculated order, spins are opposed in all of the Cr–Cr pairs at 2.67 Å and in all at 2.76 Å. The real crystal's pattern can be another.", "Spin–orbit coupling is added to the collinear state by second variation. In r²SCAN the spin moments within atomic spheres are Cr ±1.85, C ±0.25 μB.", "The easiest direction is a. Spins along c cost 0.081 meV per magnetic atom more, and along b, the hardest, 0.110. The barrier between the first two is K = 0.351 MJ/m³, to within about 0.005 from the k-points and how they are summed.", "In meV per magnetic atom, the energy along c less that along a is made of +0.068 from spin–orbit coupling in second variation with smearing, −0.002 from removing the smearing and +0.016 from the dipolar fields between the atoms (without a sample's shape). Half the change in each element's spin–orbit energy is Y +0.009, Cr +0.061, Si −0.002, C +0.000. That splits what two elements cause together equally between them, and would add up to the first part if second order were exact.", "Orbital moments are means over a site's atoms, projected on orthogonalised (Löwdin) atomic orbitals, in second variation, and positive where parallel to the atom's spin.", "The dipolar part is summed over the spin density of the run without spin–orbit coupling. It leaves out each atom's field on itself, taking an atom to be all the points that lie nearest to it. With touching spheres as the atoms, it would be +0.019 meV per magnetic atom, in place of +0.016.", "In its projected form, r²SCAN sees the spin density only along the direction that is being tested, so a tilt of the spins away from that direction has no exchange field. Symmetry lets the spins cant when they lie along some of these directions. The projected form leaves out the energy of that canting, which can exceed the whole anisotropy, and reverse its sign.", "The finest k-mesh has 1,152 points. The directions' energies are summed on it by tetrahedra, which have no smearing but converge more slowly with the k-mesh. The density, the spin and orbital moments and the elements' shares have a Gaussian smearing of 0.1 eV. The PAW data and the cutoff, of 528 eV, are the defaults of the DFT code."]}, "run_times": {"this_property": ["r²SCAN single point (20 atoms, 144 k-points, spin-polarised): 2.7 min on 8 vCPUs (Intel Xeon).", "NumPy and SciPy, dipolar sum over the spin density: 49 s on 8 vCPUs (Intel Xeon).", "r²SCAN single point with force-theorem magnetic anisotropy, continued from the converged state (20 atoms, 144 k-points, 1,152-point k-mesh for the non-self-consistent bands, spin-polarised): 11 min on 8 vCPUs (Intel Xeon).", "Together these used 1.9 vCPU-hours."]}}